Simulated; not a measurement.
{"material": "amorphous Ge₃₈As₃₂S₃₀", "nominal_atomic_percent": {"As": 32.0, "Ge": 38.0, "S": 30.0}, "how_its_cells_were_made": "A learned potential (a NEP) cooled 6 melts of about 100 atoms (starting temperature 1200 K) at 0.7 K/ps, under 0.3 GPa, and another, PET-MAD, annealed them. VASP, in r²SCAN+rVV10 without spin, then relaxed each glass's atoms and volume at 0 K. The melts were cooled under a load, which was chosen to bring six trial glasses near their measured densities. So fast a quench leaves more disorder than a real glass has, and the composition may really crystallise or unmix.", "cell": "Number 1 of 6. One cell's values scatter about the glass's.", "atoms_in_the_cell": {"As": 32, "Ge": 38, "S": 30}, "structure": {"method": "A learned potential's quench, last relaxed in r²SCAN+rVV10 by our DFT code.", "cubic_cell_side_angstrom": 13.322, "positions_angstrom": {"As": [[1.82, 0.16, 9.33], [5.84, 7.99, 11.25], [2.26, 5.72, 11.53], [1.08, 10.44, 8.2], [1.41, 12.58, 7.14], [2.71, 2.32, 8.91], [4.33, 10.3, 6.32], [2.62, 3.04, 11.49], [11.94, 7.47, 3.55], [10.98, 2.47, 12.37], [6.07, 0.26, 4.4], [4.99, 2.04, 8.3], [1.08, 2.73, 0.04], [4.41, 12.74, 6.16], [4.43, 11.25, 2.72], [5.93, 4.53, 12.05], [10.99, 5.14, 3.67], [3.33, 5.64, 9.3], [9.08, 6.24, 4.79], [7.62, 11.67, 3.52], [9.59, 8.12, 3.33], [11.71, 11.01, 2.78], [8.02, 3.75, 12.99], [11.67, 0.05, 8.27], [6.46, 9.47, 5.41], [10.59, 11.91, 0.85], [6.33, 9.71, 2.94], [12.97, 0.95, 12.43], [1.91, 8.59, 11.41], [5.7, 7.15, 5.32], [4.32, 7.89, 9.27], [7.99, 12.12, 7.73]], "Ge": [[3.16, 9.83, 4.22], [8.23, 10.13, 9.18], [3.02, 5.12, 3.42], [10.89, 6.73, 10.63], [6.07, 7.07, 7.79], [11.72, 6.16, 7.42], [2.3, 12.35, 13.08], [8.98, 7.17, 1.15], [3.85, 7.46, 1.6], [0.77, 9.0, 0.2], [12.15, 11.0, 9.15], [9.74, 5.61, 12.62], [10.56, 9.9, 12.54], [9.13, 2.17, 4.63], [8.12, 1.79, 11.44], [3.39, 7.4, 4.41], [13.2, 5.45, 10.51], [6.45, 10.35, 10.82], [8.16, 12.26, 1.23], [1.53, 2.78, 4.39], [11.75, 4.22, 5.82], [10.53, 1.12, 1.06], [13.02, 1.25, 10.0], [6.39, 11.9, 12.79], [4.24, 10.97, 0.31], [4.0, 8.64, 12.74], [5.69, 12.91, 8.34], [5.38, 4.16, 9.6], [11.71, 8.17, 5.91], [9.41, 0.21, 9.14], [9.93, 11.24, 4.41], [2.42, 1.04, 1.26], [12.44, 13.23, 4.14], [1.84, 11.2, 10.85], [6.96, 5.29, 3.77], [4.76, 2.44, 12.59], [10.44, 9.4, 10.09], [0.65, 9.02, 6.23]], "S": [[4.57, 1.78, 1.37], [10.45, 10.05, 6.29], [1.91, 7.16, 6.14], [0.19, 6.74, 8.64], [1.95, 0.75, 3.47], [11.99, 1.65, 2.59], [1.05, 10.41, 4.52], [12.82, 3.44, 9.36], [4.71, 11.36, 9.73], [3.54, 3.58, 4.99], [13.29, 2.49, 5.96], [11.58, 4.45, 13.32], [0.91, 4.42, 3.03], [11.91, 8.37, 0.16], [10.27, 13.32, 5.26], [9.94, 3.17, 6.59], [1.48, 7.55, 1.72], [10.07, 5.67, 8.84], [8.0, 8.21, 7.99], [6.77, 4.98, 8.06], [7.24, 1.47, 5.85], [8.51, 9.12, 13.29], [6.98, 6.3, 1.65], [0.92, 11.08, 1.07], [9.31, 13.16, 11.41], [12.89, 11.39, 11.24], [8.32, 1.16, 1.6], [8.52, 2.28, 9.3], [6.02, 0.67, 11.64], [3.97, 5.15, 1.41]]}}, "density": {"method": "The volume that VASP's r²SCAN+rVV10 gave after the learned potential's quench.", "known_error": "It was about 4% under the measured density in 32 chalcogenide glasses and films.", "g_per_cm3": 4.3}, "thermal_conductivity": {"method": "Calculated by the harmonic theory of Allen and Feldman, in r²SCAN+rVV10 without spin, by our plane-wave PAW DFT code. That relaxed the cell's atoms again at its volume, to 0.003 eV/Å, and found its force constants by perturbation theory, at 300 eV and Γ. They were interpolated to 4×4×4 wavevectors. The long-ranged forces of the Born charges are left out in this cell, where the filled and empty levels at that k-point, which may be a defect's, lie within 0.5 eV, and the levels there are smeared by 0.05 eV. A mode's diffusivity sums its couplings to the others by the heat flux, and we gave that sum's delta function a Gaussian's standard deviation of 0.53 meV, which is four spacings of the lower half of the modes. The modes have Bose–Einstein statistics, and the structure is frozen at every temperature. Anharmonicity, the long free paths of sound waves, any electrons' heat and a film's interfaces are left out.", "known_error": "It usually reads low, and it failed its check on changes. For about 35 chalcogenide glasses and films at room temperature, it gave a median of about 0.75 of the measured value, and 0.6 to 1.15 for eight in ten. Most bulk selenides read about 0.7, as did Ge₂Sb₂Te₅, the best-measured film, while one laboratory's films and two Te-rich glasses mostly read high. It followed the changes among bulk Ge–Ga–Se glasses, but among like tellurides it did worse than assuming none. Other temperatures are unchecked, and many such glasses soften or crystallise below 600 K.", "at_300_k_w_per_m_k": 0.249, "along_x_y_and_z_at_300_k_w_per_m_k": [0.257, 0.274, 0.217], "by_temperature_w_per_m_k": {"100 K": 0.213, "150 K": 0.233, "200 K": 0.242, "250 K": 0.246, "300 K": 0.249, "400 K": 0.252, "500 K": 0.253, "600 K": 0.254}}, "run_times": ["r²SCAN+rVV10 relaxation, perturbation theory and Allen–Feldman sums in our DFT code (100 atoms): 704 s on 16 vCPUs (AMD EPYC)."]}